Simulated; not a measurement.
{"formula": "SrIn(BF4)F2", "space_group": "P1", "property": "electronic permittivity and Born charges", "method": {"name": "HSE06 perturbation theory, with the ions held, on the structure from r²SCAN+rVV10", "program": "dft", "known_error": "In our tests of HSE06 on 19 crystals without moments, the electronic permittivity was typically 2% from the measured one, and at worst 35% too low."}, "notes": ["The indices and the reflectance, at normal incidence, hold well below the gap and above the vibrations, and the polarisability is by Clausius and Mossotti's relation. A single permittivity is a mean over directions, and the single index and the reflectance follow from the mean electronic permittivity. The principal indices are listed lowest first, and the birefringence is their spread.", "Tensors have x along a and y in the plane of a and b, and a Born tensor is that of the atom at its site's listed position, with a row for each direction of the field. An element's sites are numbered in the structure's order.", "The structure's stability wasn't tested in HSE06.", "The remaining notes are on the crystal's structure and ground state.", "The gap of a halide in r²SCAN+rVV10 is typically 25 to 35% too narrow, by our tests."], "caution": "The crystal's structure or ground state is in some doubt; see the notes after the results.", "values": {"electronic_permittivity": 2.32, "refractive_index": 1.52, "principal_refractive_indices": [1.503, 1.514, 1.55], "birefringence": 0.046, "reflectance_below_the_gap": 0.043, "electronic_polarisability_Å3_per_formula_unit": 11.0, "electronic_permittivity_tensor": [[2.38, -0.05, -0.01], [-0.05, 2.31, 0.02], [-0.01, 0.02, 2.27]], "born_charges_e": [{"site": "Sr", "mean": 2.52, "tensor": [[2.59, -0.15, 0.02], [-0.06, 2.54, -0.1], [0.08, -0.03, 2.43]]}, {"site": "In", "mean": 1.45, "tensor": [[1.42, -0.42, 0.4], [-0.43, 1.43, 0.05], [0.32, 0.05, 1.5]]}, {"site": "B", "mean": 2.46, "tensor": [[2.34, -0.06, -0.06], [-0.09, 2.52, -0.02], [0.03, 0.14, 2.54]]}, {"site": "F1", "mean": -1.0, "tensor": [[-0.7, 0.26, 0.16], [0.24, -1.2, -0.29], [0.19, -0.38, -1.1]]}, {"site": "F2", "mean": -1.02, "tensor": [[-0.73, -0.07, -0.1], [-0.03, -0.89, 0.14], [-0.22, 0.09, -1.45]]}, {"site": "F3", "mean": -0.93, "tensor": [[-0.81, -0.28, 0.05], [-0.27, -1.08, 0.22], [0.04, 0.2, -0.89]]}, {"site": "F4", "mean": -1.27, "tensor": [[-1.41, -0.13, -0.2], [-0.19, -1.06, -0.52], [-0.24, -0.43, -1.33]]}, {"site": "F5", "mean": -0.94, "tensor": [[-1.35, 0.23, 0.11], [0.23, -0.76, -0.09], [0.1, -0.12, -0.73]]}, {"site": "F6", "mean": -1.27, "tensor": [[-1.36, 0.63, -0.37], [0.61, -1.5, 0.61], [-0.29, 0.49, -0.96]]}]}, "structure": {"cell": {"a": 4.458, "b": 4.981, "c": 7.301, "alpha": 77.49, "beta": 75.35, "gamma": 77.27}, "sites": [["Sr", "1a", 0, 0, 0], ["In", "1a", 0.6088, 0.6736, 0.6306], ["B", "1a", 0.2712, 0.3758, 0.2059], ["F", "1a", 0.1149, 0.6022, 0.296], ["F", "1a", 0.2186, 0.4452, 0.0139], ["F", "1a", 0.154, 0.1328, 0.2919], ["F", "1a", 0.5691, 0.8795, 0.9138], ["F", "1a", 0.5938, 0.3318, 0.1966], ["F", "1a", 0.9627, 0.3489, 0.7319]], "relaxed_in": "r²SCAN+rVV10", "starting_structure": "a calculated one from the Alexandria database"}, "ground_state": {"method": "r²SCAN+rVV10", "program": "dft", "energy_above_hull_meV_per_atom": 127, "magnetic_order": "none"}, "notes_on_the_results": {"notes": ["Light that passes straight through the layers has indices of 1.511 and 1.549, which differ by 0.037.", "The remaining notes are on the crystal's structure and ground state.", "The crystal's relaxation moved far from the starting structure."]}, "run_times": {"this_property": ["HSE06 single point (9 atoms, 18 k-points): 8 s on 16 vCPUs (Intel Xeon).", "HSE06 DFPT permittivity and Born charges with their ground state (9 atoms, 18 k-points, further k-points of its own for the field's response): 55 s on 16 vCPUs (Intel Xeon).", "Together these used 17 vCPU-minutes."]}}